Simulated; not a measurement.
{"material": "amorphous Zr₀.₆Hf₀.₄O₂ on GaP", "family": "amorphous insulators on silicon, germanium and other cubic channels", "design": {"channel": "GaP", "host": "Zr", "guest": "Hf", "share": 0.4, "nitrogen": 0}, "what": "one periodic stack of amorphous Zr₀.₆Hf₀.₄O₂ and GaP(001), with two interfaces", "formula": "Ga48Hf16Zr24O92P40", "method": "A stack is periodic, with two abrupt interfaces on GaP(001), and has no native oxide, interlayer, hydrogen or fixed charge. Both of the channel's faces end in Ga. The insulator has just enough extra anions to take the electrons of the faces' cut bonds. The insulator was melted and quenched between the faces by the learned potential PET-MAD, with every mass set to 25 u, under restraints that keep the channel whole, its back bonds free of anions, the anions apart and the film unpolarised. Then r²SCAN relaxed it for up to about eight steps at one k-point, with the channel's inner planes held, and lined up the two sides by the potentials at their atoms. The insulator's edges are medians over 6 cells of the glass alone, which PET-MAD quenched and r²SCAN relaxed. They are from PBE0 with 1/ε∞ of exact exchange, in one snapshot of PET-MAD's zero-point and 300 K vibrations. The channel's edges are HSE06's at r²SCAN's lattice, with the valence edge raised as spin–orbit coupling raises r²SCAN's. The code is our DFT code, but for the channel's lattice and spin–orbit shift and the glass's ε∞, which are VASP's.", "check_against_measurements": {"summary": "This method failed its check, against internal photoemission from one group on 12 channels and photoemission from seven groups on silicon. Between channels, a change in the insulator's conduction edge over the channel's valence edge was 0.68 eV off (root mean square), where 0.5 was allowed and predicting no change gives 0.70. A change of insulator was 0.69 eV off for electrons, against 0.64, and 0.87 for holes, against 0.92. Without silica, both were about twice as far off as predicting no change. Against internal photoemission, the conduction edges of insulators other than silica lay 0.5 eV too low on silicon, on average, and 0.5 eV too high on germanium. Barriers for holes were 0.7 eV too high on average, and Al₂O₃'s and HfO₂'s on silicon 0.9 to 2.3 eV too high. Nine of the alloy channels weren't compared, SiGe among them. The channel's gap, which the barrier for electrons subtracts, is unchecked, as are the density, the permittivity and the bonds.", "properties": {}}, "caveats": ["The potential feels no long-range field, and it sets where the ions near the interface end up, and so the interface's dipole. Melting eight pairs again in r²SCAN moved their mean barriers by up to 0.7 eV, and the standard errors leave that out.", "A stack has a gap if r²SCAN gives it over 0.3 eV at its one k-point. The others are averaged in, and the mean is unsound if they are the majority.", "By our own rule, a cell is partly crystallised if its cations' strongest Bragg peak is over half a perfect crystal's. Glassy ones have 0.15 to 0.4 of it, and some lie between.", "The hybrid's gaps of these glasses can miss those of real films by about 2 eV either way. Silica's is 9.9 eV against a measured 8.9 (Afanas'ev and Stesmans, 2000)."], "this_stack": {"electron_barrier_ev": 1.0, "hole_barrier_ev": 2.396, "r2scan_gap_at_one_k_point_ev": 2.121}, "mean_of_all_stacks": {"electron_barrier_ev": 1.153, "hole_barrier_ev": 2.243, "percent_with_a_gap": 100.0}, "partly_crystallised": false, "strongest_bragg_peak_of_the_cations": 0.271, "mean_atom_of_the_channel_faces": {"bonds_to_insulator_anions": 1.938, "bonds_to_insulator_cations": 0.0, "bonds_along_the_face": 0.0, "share_with_under_four_bonds": 0.062}, "largest_force_left_ev_angstrom": 0.044, "quench_ps": 13.8, "structure_from_learned_potential": {"lattice_angstrom": [[10.9, 0.0, 0.0], [0.0, 10.9, 0.0], [0.0, 0.0, 31.178]], "sites_fractional": [["Ga", 0.9924, 0.99, 0.4328], ["Ga", 0.2566, 0.2751, 0.4472], ["Ga", 0.0159, 0.5299, 0.4344], ["Ga", 0.2421, 0.7441, 0.4351], ["Ga", 0.4479, 0.9496, 0.4296], ["Ga", 0.7797, 0.2642, 0.4474], ["Ga", 0.4944, 0.4789, 0.4383], ["Ga", 0.7738, 0.7591, 0.4356], ["P", 0.1256, 0.3766, 0.3974], ["P", 0.364, 0.1272, 0.3993], ["P", 0.1226, 0.8706, 0.3906], ["P", 0.3739, 0.6142, 0.3951], ["P", 0.6331, 0.3663, 0.3962], ["P", 0.8731, 0.1293, 0.3938], ["P", 0.6217, 0.8686, 0.3959], ["P", 0.8754, 0.627, 0.3896], ["Ga", 1.0, 0.2505, 0.3507], ["Ga", 0.2471, 0.0011, 0.3502], ["Ga", 0.0004, 0.7512, 0.3471], ["Ga", 0.2497, 0.4977, 0.3501], ["Ga", 0.5009, 0.2458, 0.3524], ["Ga", 0.7467, 0.0017, 0.351], ["Ga", 0.4972, 0.7424, 0.3508], ["Ga", 0.7458, 0.4954, 0.3499], ["P", 0.125, 0.125, 0.3059], ["P", 0.375, 0.375, 0.3059], ["P", 0.125, 0.625, 0.3059], ["P", 0.375, 0.875, 0.3059], ["P", 0.625, 0.125, 0.3059], ["P", 0.875, 0.375, 0.3059], ["P", 0.625, 0.625, 0.3059], ["P", 0.875, 0.875, 0.3059], ["Ga", 0.0, 0.0, 0.2622], ["Ga", 0.25, 0.25, 0.2622], ["Ga", 0.0, 0.5, 0.2622], ["Ga", 0.25, 0.75, 0.2622], ["Ga", 0.5, 0.0, 0.2622], ["Ga", 0.75, 0.25, 0.2622], ["Ga", 0.5, 0.5, 0.2622], ["Ga", 0.75, 0.75, 0.2622], ["P", 0.125, 0.375, 0.2185], ["P", 0.375, 0.125, 0.2185], ["P", 0.125, 0.875, 0.2185], ["P", 0.375, 0.625, 0.2185], ["P", 0.625, 0.375, 0.2185], ["P", 0.875, 0.125, 0.2185], ["P", 0.625, 0.875, 0.2185], ["P", 0.875, 0.625, 0.2185], ["Ga", 0.0, 0.25, 0.1748], ["Ga", 0.25, 0.0, 0.1748], ["Ga", 0.0, 0.75, 0.1748], ["Ga", 0.25, 0.5, 0.1748], ["Ga", 0.5, 0.25, 0.1748], ["Ga", 0.75, 0.0, 0.1748], ["Ga", 0.5, 0.75, 0.1748], ["Ga", 0.75, 0.5, 0.1748], ["P", 0.125, 0.125, 0.1311], ["P", 0.375, 0.375, 0.1311], ["P", 0.125, 0.625, 0.1311], ["P", 0.375, 0.875, 0.1311], ["P", 0.625, 0.125, 0.1311], ["P", 0.875, 0.375, 0.1311], ["P", 0.625, 0.625, 0.1311], ["P", 0.875, 0.875, 0.1311], ["Ga", 0.007, 0.9967, 0.0892], ["Ga", 0.2503, 0.2504, 0.085], ["Ga", 0.0038, 0.5021, 0.0861], ["Ga", 0.249, 0.7465, 0.0876], ["Ga", 0.503, 0.0022, 0.0862], ["Ga", 0.7522, 0.2506, 0.0855], ["Ga", 0.5066, 0.4972, 0.0867], ["Ga", 0.7442, 0.7514, 0.0862], ["P", 0.1335, 0.385, 0.0377], ["P", 0.3806, 0.128, 0.0412], ["P", 0.1185, 0.8668, 0.0452], ["P", 0.3867, 0.6313, 0.0454], ["P", 0.6318, 0.3792, 0.0391], ["P", 0.8982, 0.132, 0.0458], ["P", 0.623, 0.8782, 0.0394], ["P", 0.8745, 0.6279, 0.0437], ["Ga", 0.0005, 0.2678, 0.9943], ["Ga", 0.2616, 0.977, 0.0057], ["Ga", 0.9705, 0.7693, 0.9979], ["Ga", 0.2892, 0.4967, 0.9988], ["Ga", 0.4908, 0.2664, 0.9958], ["Ga", 0.7797, 0.9963, 0.0081], ["Ga", 0.4738, 0.7693, 0.9938], ["Ga", 0.7831, 0.4934, 0.9951], ["O", 0.4592, 0.7641, 0.7252], ["O", 0.8617, 0.2077, 0.8028], ["O", 0.5781, 0.551, 0.4808], ["Zr", 0.2401, 0.2618, 0.6946], ["O", 0.6863, 0.8517, 0.7534], ["Zr", 0.9688, 0.0731, 0.83], ["O", 0.2536, 0.4424, 0.7022], ["O", 0.4715, 0.9437, 0.8473], ["O", 0.8778, 0.1848, 0.4889], ["O", 0.1309, 0.9867, 0.8198], ["Zr", 0.0311, 0.9093, 0.5891], ["O", 0.3529, 0.8505, 0.46], ["O", 0.8659, 0.6077, 0.8316], ["O", 0.9329, 0.7167, 0.7569], ["O", 0.747, 0.8232, 0.8677], ["O", 0.0872, 0.0519, 0.4754], ["O", 0.6038, 0.6894, 0.6386], ["Zr", 0.2385, 0.5669, 0.8286], ["O", 0.5563, 0.0439, 0.7682], ["Zr", 0.0179, 0.0463, 0.6952], ["Zr", 0.6558, 0.2559, 0.8103], ["O", 0.0946, 0.4416, 0.8186], ["Zr", 0.5507, 0.7901, 0.8843], ["Zr", 0.0909, 0.8229, 0.7866], ["O", 0.8948, 0.2622, 0.5699], ["O", 0.1643, 0.8955, 0.9077], ["O", 0.5337, 0.6882, 0.9445], ["O", 0.9296, 0.4985, 0.4839], ["Hf", 0.4849, 0.8754, 0.7787], ["Hf", 0.3296, 0.6032, 0.7142], ["O", 0.3977, 0.3602, 0.4677], ["O", 0.3029, 0.8565, 0.79], ["O", 0.1458, 0.6344, 0.7728], ["O", 0.9588, 0.9162, 0.6512], ["O", 0.8598, 0.0552, 0.7323], ["Zr", 0.7893, 0.6322, 0.6139], ["O", 0.9087, 0.2134, 0.6728], ["O", 0.6009, 0.6035, 0.8735], ["O", 0.0784, 0.1982, 0.7337], ["O", 0.6806, 0.077, 0.5997], ["O", 0.407, 0.3965, 0.9694], ["Hf", 0.1872, 0.7035, 0.9172], ["O", 0.1627, 0.0981, 0.6616], ["O", 0.7021, 0.2432, 0.741], ["O", 0.5093, 0.2111, 0.8435], ["O", 0.8478, 0.3393, 0.9765], ["O", 0.0928, 0.4017, 0.6335], ["Zr", 0.5037, 0.5232, 0.6224], ["Zr", 0.6352, 0.7035, 0.7075], ["O", 0.8581, 0.8792, 0.9696], ["O", 0.3433, 0.6045, 0.6433], ["Zr", 0.1612, 0.5725, 0.6278], ["O", 0.7624, 0.7082, 0.4925], ["O", 0.9966, 0.685, 0.6253], ["Zr", 0.2827, 0.9073, 0.855], ["O", 0.689, 0.4168, 0.835], ["O", 0.8122, 0.6945, 0.6801], ["O", 0.6441, 0.5448, 0.5746], ["Hf", 0.2733, 0.0551, 0.6102], ["O", 0.3525, 0.8694, 0.9734], ["O", 0.3061, 0.592, 0.9491], ["Zr", 0.0409, 0.1618, 0.521], ["Hf", 0.7759, 0.7645, 0.8027], ["O", 0.1527, 0.0773, 0.977], ["Hf", 0.6776, 0.0396, 0.7214], ["O", 0.7167, 0.1335, 0.8782], ["O", 0.6582, 0.9023, 0.6771], ["O", 0.3878, 0.2424, 0.7272], ["O", 0.6842, 0.0178, 0.5121], ["O", 0.9193, 0.4329, 0.7398], ["O", 0.8094, 0.4645, 0.6394], ["Hf", 0.7865, 0.9595, 0.9133], ["O", 0.3967, 0.4956, 0.8607], ["O", 0.148, 0.5284, 0.8905], ["O", 0.365, 0.1576, 0.565], ["Hf", 0.8954, 0.2553, 0.7394], ["Zr", 0.5495, 0.5389, 0.8079], ["Hf", 0.4699, 0.5207, 0.92], ["Zr", 0.7696, 0.53, 0.8866], ["O", 0.8698, 0.3667, 0.8899], ["O", 0.3948, 0.443, 0.5754], ["O", 0.117, 0.0813, 0.5742], ["O", 0.7506, 0.8136, 0.5808], ["O", 0.2004, 0.883, 0.6064], ["O", 0.1226, 0.645, 0.4636], ["O", 0.0539, 0.6957, 0.956], ["Zr", 0.6214, 0.9067, 0.6166], ["O", 0.5529, 0.3562, 0.6443], ["O", 0.3638, 0.7501, 0.8817], ["O", 0.5679, 0.7487, 0.8163], ["O", 0.5516, 0.1981, 0.9443], ["O", 0.311, 0.0775, 0.8914], ["O", 0.9169, 0.8976, 0.8083], ["Zr", 0.0251, 0.6237, 0.5249], ["O", 0.4552, 0.9893, 0.6164], ["O", 0.9043, 0.0219, 0.5504], ["O", 0.1552, 0.5795, 0.5639], ["O", 0.1528, 0.6673, 0.688], ["Hf", 0.7339, 0.2578, 0.9288], ["O", 0.1551, 0.7342, 0.8465], ["Zr", 0.7252, 0.522, 0.5152], ["O", 0.0879, 0.2012, 0.8588], ["Hf", 0.9779, 0.5467, 0.7825], ["O", 0.512, 0.5293, 0.6991], ["O", 0.2022, 0.267, 0.5043], ["O", 0.6334, 0.4153, 0.9225], ["Hf", 0.5221, 0.1822, 0.6165], ["O", 0.7135, 0.3352, 0.4975], ["O", 0.5749, 0.2574, 0.5578], ["Hf", 0.744, 0.1729, 0.5411], ["Zr", 0.8062, 0.8852, 0.5205], ["O", 0.0782, 0.8923, 0.7257], ["O", 0.5856, 0.1499, 0.6794], ["O", 0.3768, 0.5725, 0.78], ["Hf", 0.5428, 0.3209, 0.7112], ["O", 0.9909, 0.8014, 0.5379], ["O", 0.9501, 0.0274, 0.8919], ["O", 0.801, 0.5821, 0.9448], ["O", 0.6834, 0.6138, 0.7654], ["Hf", 0.9872, 0.7542, 0.6873], ["Zr", 0.3963, 0.3124, 0.5345], ["Zr", 0.5007, 0.0972, 0.8908], ["O", 0.3481, 0.2118, 0.6431], ["O", 0.873, 0.8885, 0.4564], ["Hf", 0.9249, 0.3362, 0.6267], ["O", 0.771, 0.0969, 0.9591], ["Zr", 0.0519, 0.3673, 0.8833], ["Zr", 0.1327, 0.0824, 0.9162], ["O", 0.0699, 0.2671, 0.9385], ["O", 0.5982, 0.943, 0.9191], ["O", 0.5445, 0.3779, 0.7747], ["O", 0.8746, 0.5726, 0.5591]]}, "structure_after_r2scan": {"lattice_angstrom": [[10.9, 0.0, 0.0], [0.0, 10.9, 0.0], [0.0, 0.0, 31.178]], "sites_fractional": [["Ga", 0.9906, 0.9864, 0.4329], ["Ga", 0.2566, 0.2728, 0.4463], ["Ga", 0.0137, 0.5278, 0.4339], ["Ga", 0.241, 0.7429, 0.436], ["Ga", 0.4478, 0.948, 0.4312], ["Ga", 0.7791, 0.2628, 0.4478], ["Ga", 0.4936, 0.4773, 0.4382], ["Ga", 0.7712, 0.7566, 0.4357], ["P", 0.1252, 0.3759, 0.397], ["P", 0.365, 0.1251, 0.3994], ["P", 0.1226, 0.8694, 0.3908], ["P", 0.3731, 0.6137, 0.3957], ["P", 0.6333, 0.3655, 0.3963], ["P", 0.8728, 0.1287, 0.3944], ["P", 0.6202, 0.868, 0.3961], ["P", 0.8744, 0.6265, 0.3893], ["Ga", 0.9993, 0.2497, 0.3506], ["Ga", 0.2473, 0.0003, 0.3503], ["Ga", 0.9998, 0.7506, 0.3471], ["Ga", 0.2493, 0.4977, 0.35], ["Ga", 0.5007, 0.2455, 0.3523], ["Ga", 0.7462, 0.0008, 0.3512], ["Ga", 0.4962, 0.7424, 0.3508], ["Ga", 0.7452, 0.4947, 0.3497], ["P", 0.125, 0.125, 0.3059], ["P", 0.375, 0.375, 0.3059], ["P", 0.125, 0.625, 0.3059], ["P", 0.375, 0.875, 0.3059], ["P", 0.625, 0.125, 0.3059], ["P", 0.875, 0.375, 0.3059], ["P", 0.625, 0.625, 0.3059], ["P", 0.875, 0.875, 0.3059], ["Ga", 0.0, 0.0, 0.2622], ["Ga", 0.25, 0.25, 0.2622], ["Ga", 0.0, 0.5, 0.2622], ["Ga", 0.25, 0.75, 0.2622], ["Ga", 0.5, 0.0, 0.2622], ["Ga", 0.75, 0.25, 0.2622], ["Ga", 0.5, 0.5, 0.2622], ["Ga", 0.75, 0.75, 0.2622], ["P", 0.125, 0.375, 0.2185], ["P", 0.375, 0.125, 0.2185], ["P", 0.125, 0.875, 0.2185], ["P", 0.375, 0.625, 0.2185], ["P", 0.625, 0.375, 0.2185], ["P", 0.875, 0.125, 0.2185], ["P", 0.625, 0.875, 0.2185], ["P", 0.875, 0.625, 0.2185], ["Ga", 0.0, 0.25, 0.1748], ["Ga", 0.25, 0.0, 0.1748], ["Ga", 0.0, 0.75, 0.1748], ["Ga", 0.25, 0.5, 0.1748], ["Ga", 0.5, 0.25, 0.1748], ["Ga", 0.75, 0.0, 0.1748], ["Ga", 0.5, 0.75, 0.1748], ["Ga", 0.75, 0.5, 0.1748], ["P", 0.125, 0.125, 0.1311], ["P", 0.375, 0.375, 0.1311], ["P", 0.125, 0.625, 0.1311], ["P", 0.375, 0.875, 0.1311], ["P", 0.625, 0.125, 0.1311], ["P", 0.875, 0.375, 0.1311], ["P", 0.625, 0.625, 0.1311], ["P", 0.875, 0.875, 0.1311], ["Ga", 0.0053, 0.9977, 0.0892], ["Ga", 0.2481, 0.2518, 0.0853], ["Ga", 0.0022, 0.5031, 0.086], ["Ga", 0.2471, 0.7479, 0.0875], ["Ga", 0.5007, 0.0028, 0.0863], ["Ga", 0.7499, 0.252, 0.0856], ["Ga", 0.504, 0.4987, 0.0867], ["Ga", 0.7435, 0.7515, 0.0864], ["P", 0.1288, 0.3841, 0.0378], ["P", 0.3758, 0.1282, 0.0416], ["P", 0.1139, 0.8658, 0.045], ["P", 0.3831, 0.6317, 0.0452], ["P", 0.6271, 0.379, 0.0391], ["P", 0.894, 0.132, 0.0461], ["P", 0.6199, 0.8768, 0.0399], ["P", 0.8713, 0.6271, 0.0436], ["Ga", 0.9939, 0.2649, 0.9946], ["Ga", 0.2553, 0.9787, 0.0058], ["Ga", 0.9642, 0.7701, 0.9974], ["Ga", 0.2824, 0.4975, 0.9992], ["Ga", 0.4837, 0.267, 0.996], ["Ga", 0.7748, 0.9959, 0.0086], ["Ga", 0.4695, 0.771, 0.994], ["Ga", 0.7767, 0.4922, 0.9951], ["O", 0.4495, 0.7621, 0.725], ["O", 0.8473, 0.2062, 0.8031], ["O", 0.576, 0.5503, 0.4809], ["Zr", 0.2322, 0.2561, 0.697], ["O", 0.674, 0.8516, 0.7538], ["Zr", 0.9594, 0.0724, 0.8295], ["O", 0.2509, 0.4367, 0.7037], ["O", 0.4625, 0.9434, 0.8471], ["O", 0.878, 0.186, 0.4899], ["O", 0.1208, 0.9827, 0.8207], ["Zr", 0.0205, 0.9082, 0.5902], ["O", 0.3511, 0.8496, 0.4611], ["O", 0.852, 0.6083, 0.8321], ["O", 0.9208, 0.7157, 0.7574], ["O", 0.7348, 0.8272, 0.867], ["O", 0.0839, 0.0422, 0.4772], ["O", 0.5953, 0.6894, 0.6378], ["Zr", 0.2254, 0.5598, 0.8271], ["O", 0.5426, 0.0419, 0.7672], ["Zr", 0.007, 0.0445, 0.6964], ["Zr", 0.6444, 0.2571, 0.8094], ["O", 0.0778, 0.4385, 0.8184], ["Zr", 0.5412, 0.7903, 0.8846], ["Zr", 0.0806, 0.82, 0.7872], ["O", 0.8855, 0.2613, 0.5721], ["O", 0.155, 0.8928, 0.9076], ["O", 0.5267, 0.6876, 0.9448], ["O", 0.9236, 0.4975, 0.4831], ["Hf", 0.4734, 0.8734, 0.7784], ["Hf", 0.3223, 0.6005, 0.7125], ["O", 0.3962, 0.3585, 0.4673], ["O", 0.2922, 0.8539, 0.7904], ["O", 0.1296, 0.6315, 0.7736], ["O", 0.9478, 0.9156, 0.6525], ["O", 0.8473, 0.0541, 0.732], ["Zr", 0.7827, 0.6327, 0.6132], ["O", 0.9013, 0.2164, 0.6738], ["O", 0.59, 0.6039, 0.8739], ["O", 0.0655, 0.1928, 0.7364], ["O", 0.669, 0.0728, 0.5998], ["O", 0.3996, 0.3975, 0.9702], ["Hf", 0.1782, 0.6996, 0.9161], ["O", 0.15, 0.0988, 0.6625], ["O", 0.6906, 0.2416, 0.7401], ["O", 0.5019, 0.2094, 0.8439], ["O", 0.8399, 0.3369, 0.9774], ["O", 0.083, 0.4091, 0.6334], ["Zr", 0.4974, 0.5218, 0.621], ["Zr", 0.6259, 0.7024, 0.707], ["O", 0.851, 0.8798, 0.9698], ["O", 0.3348, 0.6012, 0.6425], ["Zr", 0.1525, 0.5774, 0.6259], ["O", 0.7615, 0.7061, 0.4929], ["O", 0.9868, 0.6889, 0.6251], ["Zr", 0.274, 0.9061, 0.8551], ["O", 0.675, 0.4169, 0.8354], ["O", 0.8031, 0.6944, 0.6801], ["O", 0.6398, 0.5439, 0.5742], ["Hf", 0.2635, 0.054, 0.6115], ["O", 0.3494, 0.8724, 0.9747], ["O", 0.2982, 0.5923, 0.9491], ["Zr", 0.0409, 0.1581, 0.5204], ["Hf", 0.765, 0.7656, 0.8027], ["O", 0.1442, 0.0767, 0.9768], ["Hf", 0.6653, 0.0376, 0.7208], ["O", 0.7074, 0.1304, 0.8804], ["O", 0.6461, 0.9006, 0.6767], ["O", 0.3796, 0.2367, 0.7296], ["O", 0.6804, 0.0188, 0.5103], ["O", 0.9052, 0.4316, 0.7402], ["O", 0.8, 0.4661, 0.6399], ["Hf", 0.7757, 0.9613, 0.9136], ["O", 0.3867, 0.4972, 0.86], ["O", 0.1397, 0.5238, 0.8899], ["O", 0.3568, 0.1629, 0.5678], ["Hf", 0.8834, 0.2541, 0.7396], ["Zr", 0.5371, 0.5394, 0.8078], ["Hf", 0.4608, 0.5211, 0.9201], ["Zr", 0.7577, 0.5282, 0.8868], ["O", 0.8586, 0.3654, 0.8903], ["O", 0.3904, 0.4428, 0.574], ["O", 0.1109, 0.0773, 0.5744], ["O", 0.7438, 0.8133, 0.5805], ["O", 0.1884, 0.8815, 0.6094], ["O", 0.1185, 0.6443, 0.4634], ["O", 0.0488, 0.6938, 0.9565], ["Zr", 0.6093, 0.9015, 0.6161], ["O", 0.5413, 0.354, 0.6435], ["O", 0.3548, 0.7536, 0.8839], ["O", 0.555, 0.7467, 0.8163], ["O", 0.5413, 0.197, 0.9448], ["O", 0.3019, 0.0753, 0.892], ["O", 0.907, 0.8963, 0.8085], ["Zr", 0.0172, 0.6263, 0.5232], ["O", 0.4439, 0.9858, 0.6164], ["O", 0.8943, 0.0218, 0.5518], ["O", 0.1478, 0.5847, 0.5624], ["O", 0.1438, 0.6641, 0.688], ["Hf", 0.7246, 0.2575, 0.9299], ["O", 0.1481, 0.7299, 0.8466], ["Zr", 0.723, 0.5191, 0.5148], ["O", 0.0775, 0.1987, 0.8588], ["Hf", 0.9617, 0.5454, 0.7829], ["O", 0.505, 0.5294, 0.698], ["O", 0.2004, 0.2614, 0.5031], ["O", 0.6231, 0.415, 0.9232], ["Hf", 0.513, 0.1793, 0.6158], ["O", 0.71, 0.332, 0.4976], ["O", 0.5698, 0.2547, 0.5574], ["Hf", 0.7406, 0.1707, 0.5414], ["Zr", 0.8012, 0.8851, 0.5199], ["O", 0.0676, 0.8897, 0.7265], ["O", 0.5748, 0.1485, 0.6791], ["O", 0.3645, 0.5704, 0.7792], ["Hf", 0.5308, 0.3182, 0.7105], ["O", 0.9841, 0.8027, 0.5381], ["O", 0.9399, 0.025, 0.8912], ["O", 0.7935, 0.5798, 0.9447], ["O", 0.6726, 0.6144, 0.7653], ["Hf", 0.9778, 0.7526, 0.6874], ["Zr", 0.3951, 0.3111, 0.5336], ["Zr", 0.4916, 0.0956, 0.8912], ["O", 0.3404, 0.2053, 0.6462], ["O", 0.8698, 0.8866, 0.4564], ["Hf", 0.9169, 0.3389, 0.6274], ["O", 0.7618, 0.0969, 0.9602], ["Zr", 0.0408, 0.3642, 0.8835], ["Zr", 0.1232, 0.0787, 0.9158], ["O", 0.0587, 0.2646, 0.9384], ["O", 0.5873, 0.9416, 0.9202], ["O", 0.5362, 0.3793, 0.7736], ["O", 0.8709, 0.5707, 0.5592]]}, "definitions": "The barrier for holes is the channel's valence edge less the insulator's, and that for electrons is the insulator's conduction edge less the channel's. By our own rule, the glass's valence edge passes over one filled level for every 20 anions, which in oxides usually puts it 0.2 to 0.7 eV under the highest, and with nitrogen can put it further. Its conduction edge passes over up to as many empty levels that are spread over fewer than ten atoms.", "run_times": ["r²SCAN and HSE06 on the channel's crystal in our DFT code (8 atoms): 15 s on 16 vCPUs (AMD EPYC).", "melt, quench and vibrations of the glass with PET-MAD, 6 runs (99 atoms): 1,718 to 1,877 s each on 4 vCPUs (AMD EPYC).", "r²SCAN relaxation of the glass in our DFT code, 6 runs (99 atoms): 141 to 843 s each on 16 vCPUs (AMD EPYC, Intel Xeon).", "levels of the glass in our DFT code, once with HSE06 and twice with dielectric-dependent PBE0, 6 runs (99 atoms): 269 to 452 s each on 16 vCPUs (AMD EPYC).", "melt and quench of the insulator on the channel with PET-MAD, 10 runs (220 atoms): 642 to 1,605 s each on 16 vCPUs (AMD EPYC, Intel Xeon).", "r²SCAN relaxation of the stack in our DFT code, 10 runs (220 atoms): 181 to 743 s each on 16 vCPUs (AMD EPYC, Intel Xeon)."]}